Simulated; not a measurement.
{"step": "Al(C2H5)2* + TaI5* → Al(C2H5)2I* + TaI4*", "face": "Al₃Ta(110)", "about": "Part of a network of reactions for the thermal atomic layer deposition of Al3Ta on itself. The slab was cut from the crystal at rev-vdW-DF2's lattice (a = 3.846, c = 8.550 Å), and is 8.1 Å thick, with its lowest 57% of atoms held and Al outermost. In rev-vdW-DF2 it had the lowest surface energy of 23 endings of 9 low-index faces that aren't polar, each in its smallest cell, at chemical potentials midway between those of the film's equilibria with its two neighbouring solids. In rev-vdW-DF2's tests of this slab with Cl, CO and an adatom, a finer k-mesh than the energies' moved an energy of adsorption by up to 0.01 eV (0.7%), a wider cell (where the site was the same) by 0.01 eV (0.6%), and more held layers by 0.04 eV (2.3%), where the percentages are of those energies' mean size.", "method": "Plane-wave PAW DFT in our DFT code. rev-vdW-DF2 made the structures and vibrations, from starts that learned potentials proposed, and r²SCAN+rVV10, optB88-vdW and RPBE are single points on those structures. optB88-vdW is close kin to rev-vdW-DF2, so their agreement shows little, and RPBE has no dispersion, so it binds large fragments too weakly. A star marks what is adsorbed. Each fragment is alone in its cell on a clean face, where a film that grows is crowded and rough. Energies are electronic, with no zero-point energy unless they say so. The slab is Al88Ta24, with its lowest 64 atoms held, in a cell of 1.86 nm² by 27.5 Å, with a dipole correction. Its k-mesh is 2×2 shifted for structures and 3×3 shifted for energies, which are extrapolated from a Gaussian smearing of 0.2 eV. Each energy had a search for lower electronic states. rev-vdW-DF2's also tested for a magnet, and the other methods have spin only where it found one. Wavenumbers are with the slab held still, so by the reduced mass the stretch of a bond to one of its atoms is too low, by up to about half where that atom is much the lighter. Reactants and products are each at their lowest found, and apart, from runs that aren't among those timed here. For a metal complex that any cycle doses, a whole silane, H2, O2, O3 and N2O, that is only among the forms in which it lands from the gas. Atoms count as bonded within 1.22 times the sum of their covalent radii plus 0.1 Å, and hollows of different stacking aren't told apart.", "search": "The learned potential PET-MAD began 18 scans and 40 guesses with the bonds half made, and refined the lowest, which it also tried at 24 other places. Another learned potential climbed from 32 copies of the lowest tops. DFT tried 4 of the lowest paths, and a lower one may exist. Moves between sites and conformers are taken to be faster than the step. One calculator jumped between all these structures, which is the likely cause of any warning on its trajectory's energy.", "known_errors": ["Against 15 barriers of small molecules on Ru, Rh, Ir and NiAl, derived from measurements (three are those of functionals that match molecular beams, one of them RPBE), the mean absolute error was 0.41 eV (46% of the mean size) in rev-vdW-DF2, 0.50 (55%) in r²SCAN+rVV10, 0.35 (39%) in optB88-vdW and 0.16 (18%) in RPBE. On average rev-vdW-DF2 put the 7 from the gas 0.56 eV (77%) too low, the 5 splittings on the surface 0.29 eV (31%) too low and the 3 recombinations 0.28 eV (22%) too high. In rev-vdW-DF2, 29 differences between them of over 0.2 eV (0.87 on average) were 58% off, and 86% had the right sign. So rev-vdW-DF2 missed our pass mark (0.2 eV and 25%, with differences under 50% off and 85% right in sign). RPBE met it. Trends between faces are barely tested. No measured case had a halogen, a precursor or a large ligand, or was on Mo or a silicide.", "In all 26 whole reactions that were checked against tabulated enthalpies (of metal halides, carbonyls and RuO₄), all four methods put the way from the gaseous precursor to the film too far uphill, by a mean 1.6 to 1.9 eV a molecule (47% to 57% of the mean size). Their spread doesn't show this error, and how it's shared among the steps is unknown.", "A random 162 steps were searched again on PET-MAD alone, about three times as hard and from another seed. In rev-vdW-DF2 its top was over 0.1 eV lower (about 14% of a typical barrier) in 24, and that much higher in 11. Only 10 of the lower ones were converged saddles that lead to the products, and those were at most 0.5 eV lower.", "As a test of the program alone, VASP made r²SCAN+rVV10 single points on the same structures for 1099 steps of smaller fragments without spin. Its barriers differed from our DFT code's by a mean 0.004 eV (0.6% of their mean size), and by at most 0.03."], "outcome": "The top is a saddle that was converged on DFT's forces, with a negative curvature along its mode. DFT relaxations from its two sides gave the structures before and after it. Those could stop at 0.05 eV/Å, so either may be a shelf and no true minimum.", "top_above_the_reactants_eV": {"rev-vdW-DF2": -0.23, "r²SCAN+rVV10": -0.27, "optB88-vdW": -0.23, "RPBE": 0.14, "range": "0.41 eV, 189% of their mean size (0.04 eV without RPBE)"}, "reaction_energy_eV": {"rev-vdW-DF2": -1.66, "r²SCAN+rVV10": -1.62, "optB88-vdW": -1.59, "RPBE": -1.42, "range": "0.24 eV, 15% of their mean size (0.07 eV without RPBE)", "signs": "agree"}, "rates": {"about": "By transition-state theory, at kT/h over the highest in free energy of the top and the two sides, with no tunnelling, diffusion or count of equivalent paths. Where two fragments meet, a constant is per site, and is to be multiplied by both coverages. The adsorbate's atoms vibrate harmonically on a rigid slab, with imaginary modes and those under 50 cm⁻¹ raised to that, which understates the entropy of what is loosely bound.", "°C": [200, 300, 400], "forward": {"rev-vdW-DF2_zero_point_change_to_the_top_eV": 0.0, "rev-vdW-DF2_prefactor_over_the_top_at_300_°C_per_s": "2.5e+11", "log10_rate_constant_per_s": {"rev-vdW-DF2": [13.0, 13.1, 13.1], "r²SCAN+rVV10": [13.0, 13.1, 13.1], "optB88-vdW": [13.0, 13.1, 13.1], "RPBE": [9.9, 10.2, 10.3], "range": [3.1, 2.9, 2.8], "range_without_RPBE": [0.0, 0.0, 0.0]}}, "backward": {"rev-vdW-DF2_zero_point_change_to_the_top_eV": 0.0, "rev-vdW-DF2_prefactor_over_the_top_at_300_°C_per_s": "1.2e+12", "log10_rate_constant_per_s": {"rev-vdW-DF2": [-4.0, -0.8, 1.4], "r²SCAN+rVV10": [-3.6, -0.5, 1.7], "optB88-vdW": [-3.3, -0.3, 1.9], "RPBE": [-4.5, -1.6, 0.4], "range": [1.2, 1.3, 1.5], "range_without_RPBE": [0.7, 0.5, 0.5]}}}, "in_rev-vdW-DF2": {"apart": {"Al(C2H5)2*": "Al to 4 Al and 1 Ta", "TaI5*": "Ta to 3 Al and 1 Ta; I to 2 Al (×2); I to 1 Al (×2)", "Al(C2H5)2I*": "Al to 3 Al and 1 Ta; C to 1 Al; I to 1 Al", "TaI4*": "Ta to 4 Al and 1 Ta; I to 2 Al (×2); I to 1 Al (×2)"}, "along_the_path": {"before": {"eV_against_the_top_on_the_structures_mesh": -0.04, "parting_Ta16–I21_Å": 3.03, "forming_Al1–I21_Å": 3.59, "bonded": "Al to 3 Al and 1 Ta; C to 1 Al; Ta to 3 Al and 1 Ta; I to 2 Al (×2); I to 1 Al (×2)"}, "top": {"eV_against_the_top_on_the_structures_mesh": 0.0, "parting_Ta16–I21_Å": 3.38, "forming_Al1–I21_Å": 3.12, "bonded": "Al to 3 Al and 1 Ta; C to 1 Al; Ta to 3 Al and 1 Ta; I to 2 Al; I to 1 Al (×3)"}, "after": {"eV_against_the_top_on_the_structures_mesh": -1.46, "parting_Ta16–I21_Å": 4.44, "forming_Al1–I21_Å": 2.78, "bonded": "Al to 3 Al and 1 Ta; C to 1 Al; Ta to 5 Al and 1 Ta; I to 1 Al (×3); I to 2 Al (×2)"}}, "at_the_top": {"bonds_to_the_slab_Å": {"Al1–Al(s)": [2.69, 2.94, 3.05], "Al1–Ta(s)": [2.71], "C9–Al(s)": [2.12], "Ta16–Al(s)": [2.77, 2.79, 3.08], "Ta16–Ta(s)": [3.45], "I17–Al(s)": [2.67, 3.25], "I18–Al(s)": [2.66], "I20–Al(s)": [2.64], "I21–Al(s)": [2.72]}, "own_bonds_Å": {"Al1–C2": 1.99, "C2–C5": 1.53, "Al1–C9": 2.41, "C9–C12": 1.54, "Ta16–I17": 2.97, "Ta16–I18": 2.96, "Ta16–I19": 2.91, "Ta16–I20": 3.0, "Al1–I21": 3.12, "Ta16–I21": 3.38}, "bader_charge_e": -2.44, "bader_charges_e": {"Al1": 1.26, "C2": -0.65, "C5": 0.02, "C9": -0.79, "C12": 0.02, "Ta16": 0.71, "I17": -0.59, "I18": -0.59, "I19": -0.47, "I20": -0.61, "I21": -0.64}, "work_function_eV": {"clean": 4.01, "with_it": 4.62}, "d_band_centre_of_the_bonded_atoms_when_clean_eV": 0.47, "moment_of_the_cell_μB": 0.72, "largest_move_of_a_slab_atom_Å": 0.22, "wavenumbers_cm-1": "43i 18 21 30 41 45 58 61 65 68 72 74 81 88 101 103 112 118 120 122 125 129 132 135 145 179 185 206 230 246 304 380 520 564 592 869 903 933 934 967 997 1160 1165 1187 1216 1350 1362 1381 1385 1423 1430 1442 1446 2881 2893 2906 2910 2921 2938 2957 2960 2973 2984", "structure_Å": "Al1 0.00 0.00 1.47; C2 -0.83 0.78 3.10; H3 -1.82 0.31 3.22; H4 -0.24 0.46 3.97; C5 -1.00 2.31 3.12; H6 -1.41 2.67 4.07; H7 -1.69 2.64 2.33; H8 -0.04 2.83 2.96; C9 -0.11 -2.25 2.33; H10 0.59 -3.10 2.38; H11 0.39 -1.53 3.01; C12 -1.47 -2.66 2.91; H13 -1.86 -3.55 2.40; H14 -2.23 -1.87 2.79; H15 -1.40 -2.89 3.99; Ta16 6.05 0.92 1.80; I17 5.45 3.72 2.57; I18 8.85 1.10 2.75; I19 5.82 0.97 4.70; I20 6.52 -1.90 2.71; I21 2.81 0.61 2.68; Ta(s) 0.03 0.25 -1.22; Al(s) -0.19 -2.36 0.21; Al(s) 2.45 1.12 0.04; Al(s) -2.41 -0.62 -0.10; Ta(s) 4.83 1.91 -1.27; Al(s) 6.99 0.19 -1.04; Al(s) 4.58 -0.65 0.06; Al(s) 7.23 2.74 0.04; Al(s) 5.04 4.48 0.05; Al(s) 9.36 1.08 0.13; Al(s) 6.73 -2.33 0.12"}}, "notes": ["Whatever has over nine atoms other than H is in a wider cell than the rest. Each energy is taken against its own cell's clean slab.", "Past the top further bonds part, to give Al(C2H5)I* + TaI3* + C2H5* + I*, so the path doesn't end at the equation's products, and any backward rate follows only from detailed balance.", "In rev-vdW-DF2, r²SCAN+rVV10, optB88-vdW the top lies below the reactants or the products, so the barrier is only the rise to the higher of those."], "notes_on_the_results": {"doubts": ["The minimum just before the top, with the reactants side by side, lies 0.27 eV below them apart, so the barrier from there is that much higher."]}, "run_times": ["a search for a fragment's poses with the learned potential PET-MAD (127 atoms): 2,308 s on 16 vCPUs (Intel Xeon).", "a search for a step's saddles with the learned potential PET-MAD (133 atoms): 3,929 s on 16 vCPUs (Intel Xeon).", "rev-vdW-DF2 search for a saddle and its ends in our DFT code, with the learned potential PET-MAD choosing the steps, 2 runs (133 atoms): 2,423 to 3,684 s each on 16 vCPUs (AMD EPYC, Intel Xeon).", "rev-vdW-DF2 relaxation of a slab in our DFT code (112 atoms): 74 s on 16 vCPUs (AMD EPYC).", "rev-vdW-DF2 single point on a slab in our DFT code, with a search for lower electronic states, 2 runs (112 atoms): 42 to 577 s each on 16 vCPUs (AMD EPYC).", "r²SCAN+rVV10 single point on a slab in our DFT code, with a search for lower electronic states (112 atoms): 257 s on 16 vCPUs (AMD EPYC).", "optB88-vdW single point on a slab in our DFT code, with a search for lower electronic states (112 atoms): 103 s on 16 vCPUs (AMD EPYC).", "RPBE single point on a slab in our DFT code, with a search for lower electronic states (112 atoms): 89 s on 16 vCPUs (Intel Xeon).", "searches for saddles and their ends with a learned potential, and not DFT (133 atoms): 35 s on one shared H100.", "a run of our DFT code that needed more memory (133 atoms): 375 s on 16 vCPUs (AMD EPYC).", "rev-vdW-DF2 single point on a slab in our DFT code, with a search for lower electronic states (133 atoms): 1,070 s on 32 vCPUs (Intel Xeon).", "r²SCAN+rVV10 single point on a slab in our DFT code, with a search for lower electronic states (133 atoms): 813 s on 32 vCPUs (Intel Xeon).", "optB88-vdW single point on a slab in our DFT code, with a search for lower electronic states (133 atoms): 280 s on 32 vCPUs (Intel Xeon).", "RPBE single point on a slab in our DFT code, with a search for lower electronic states (133 atoms): 545 s on 32 vCPUs (Intel Xeon).", "rev-vdW-DF2 force constants of an adsorbate by finite differences in our DFT code, 4 runs (133 atoms): 731 to 2,808 s each on 16 vCPUs (AMD EPYC, Intel Xeon)."]}